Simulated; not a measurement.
{"formula": "Sr6HfO8", "space_group": "Fm-3m", "property": "shifts of the vibrations at Γ with pressure", "method": {"name": "harmonic modes at Γ, from force constants by perturbation theory in r²SCAN, in cells with 2% less and more volume, with the shape and atoms relaxed", "program": "The DFT code, with our own scripts for the modes and their slopes", "known_error": "In our tests on 14 insulators without moments, half of 62 measured slopes, all under 10 cm⁻¹ per GPa, were met within 0.4, and nine in ten within 1.1."}, "notes": ["A Grüneisen parameter is −d ln ν/d ln V, and a slope is that times the frequency over the bulk modulus, both at zero pressure and 0 K.", "In our tests, two codes' Grüneisen parameters differed by up to 0.15 for lines above 170 cm⁻¹, and mostly by up to 0.4 for those from 90 to 150, and none under 90 was compared. For a line near 90 cm⁻¹ that pressure softens fast, they were −5.9 and −4.4.", "Polar modes are taken at their transverse frequencies.", "The values leave out spin–orbit coupling.", "The remaining notes are on the crystal's structure and ground state.", "The gap in r²SCAN is typically 20 to 30% too narrow, by our tests."], "structure": {"cell": {"a": 10.132}, "sites": [["Sr", "24d", 0, 0.25, 0.25], ["Hf", "4a", 0, 0, 0], ["O", "8c", 0.25, 0.25, 0.25], ["O", "24e", 0.2098, 0, 0]], "relaxed_in": "r²SCAN", "starting_structure": "a calculated one, made by putting other elements into a structure from the Materials Project or the Crystallography Open Database and relaxing it with the learned potential PET-OMat"}, "values": {"highest_mode_slope_cm-1_per_GPa": 3.4, "highest_mode_gruneisen_parameter": 0.55, "least_gruneisen_parameter_of_modes_from_50_cm-1": 0.55, "modes": [{"frequency_cm-1": 70, "symmetry": "T2u", "allowed_in": "neither Raman nor infrared", "gruneisen_parameter": 1.4, "slope_cm-1_per_GPa": 1.1, "kinetic_energy_and_motion": "Sr 99%"}, {"frequency_cm-1": 117, "symmetry": "T1u", "allowed_in": "infrared", "gruneisen_parameter": 0.7, "slope_cm-1_per_GPa": 0.9, "kinetic_energy_and_motion": "Hf 49%, Sr 48%"}, {"frequency_cm-1": 127, "symmetry": "Eu", "allowed_in": "neither Raman nor infrared", "gruneisen_parameter": 1.9, "slope_cm-1_per_GPa": 2.6, "kinetic_energy_and_motion": "Sr 100%"}, {"frequency_cm-1": 128, "symmetry": "T2u", "allowed_in": "neither Raman nor infrared", "gruneisen_parameter": 1.9, "slope_cm-1_per_GPa": 2.6, "kinetic_energy_and_motion": "Sr 98%"}, {"frequency_cm-1": 175, "symmetry": "T1u", "allowed_in": "infrared", "gruneisen_parameter": 0.76, "slope_cm-1_per_GPa": 1.4, "kinetic_energy_and_motion": "Sr 94%"}, {"frequency_cm-1": 205, "symmetry": "T1u", "allowed_in": "infrared", "gruneisen_parameter": 2.63, "slope_cm-1_per_GPa": 5.8, "kinetic_energy_and_motion": "Sr 74%, O 19%"}, {"frequency_cm-1": 247, "symmetry": "A2u", "allowed_in": "neither Raman nor infrared", "gruneisen_parameter": 0.95, "slope_cm-1_per_GPa": 2.5, "kinetic_energy_and_motion": "Sr 100%"}, {"frequency_cm-1": 274, "symmetry": "T2u", "allowed_in": "neither Raman nor infrared", "gruneisen_parameter": 2.07, "slope_cm-1_per_GPa": 6.0, "kinetic_energy_and_motion": "O 97%; bends HfO₆ groups"}, {"frequency_cm-1": 276, "symmetry": "T1u", "allowed_in": "infrared", "gruneisen_parameter": 1.88, "slope_cm-1_per_GPa": 5.5, "kinetic_energy_and_motion": "O 84%"}, {"frequency_cm-1": 279, "symmetry": "T1g", "allowed_in": "neither Raman nor infrared", "gruneisen_parameter": 2.34, "slope_cm-1_per_GPa": 7.0, "kinetic_energy_and_motion": "O 100%; turns HfO₆ groups"}, {"frequency_cm-1": 314, "symmetry": "T1u", "allowed_in": "infrared", "gruneisen_parameter": 1.02, "slope_cm-1_per_GPa": 3.4, "kinetic_energy_and_motion": "O 73%, Hf 17%"}, {"frequency_cm-1": 329, "symmetry": "T2g", "allowed_in": "Raman", "gruneisen_parameter": 1.66, "slope_cm-1_per_GPa": 5.8, "kinetic_energy_and_motion": "O 100%"}, {"frequency_cm-1": 394, "symmetry": "T1u", "allowed_in": "infrared", "gruneisen_parameter": 0.77, "slope_cm-1_per_GPa": 3.2, "kinetic_energy_and_motion": "O 100%"}, {"frequency_cm-1": 412, "symmetry": "Eg", "allowed_in": "Raman", "gruneisen_parameter": 0.83, "slope_cm-1_per_GPa": 3.7, "kinetic_energy_and_motion": "O 100%; stretches Hf–O antisymmetrically"}, {"frequency_cm-1": 461, "symmetry": "T2g", "allowed_in": "Raman", "gruneisen_parameter": 1.07, "slope_cm-1_per_GPa": 5.3, "kinetic_energy_and_motion": "O 100%; bends HfO₆ groups"}, {"frequency_cm-1": 581, "symmetry": "A1g", "allowed_in": "Raman", "gruneisen_parameter": 0.55, "slope_cm-1_per_GPa": 3.4, "kinetic_energy_and_motion": "O 100%; stretches Hf–O symmetrically"}], "bulk_modulus_GPa": 94}, "ground_state": {"method": "r²SCAN", "program": "dft", "energy_above_hull_meV_per_atom": 24, "magnetic_order": "none"}, "notes_on_the_results": {"notes": ["A separate calculation of its harmonic spectrum, by frozen waves, found no imaginary mode at its own wavevectors."]}, "run_times": {"this_property": ["r²SCAN relaxation in a fixed cell, 3 runs (15 atoms, 6×6×6 k-mesh): from 7 s (1 step) to 11 s (3 steps) on 16 vCPUs (AMD EPYC), summing to 27 s.", "r²SCAN DFPT Γ-point phonons with their ground state, 3 runs (15 atoms, 4×4×4 k-mesh): 25 to 30 s each on 16 vCPUs (AMD EPYC), summing to 84 s.", "Together these used 30 vCPU-minutes."]}}